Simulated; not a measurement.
{"formula": "LaAgTe2", "space_group": "P-42_1m", "property": "spin–orbit splittings at the band edges", "method": {"name": "r²SCAN with spin–orbit coupling", "program": "dft", "known_error": "In our tests on 11 semiconductors with no atom heavier than tellurium, r²SCAN's split-off energies were typically 5% under the measured ones (in Carrier and Wei, arXiv:cond-mat/0403409), while its gaps are usually too narrow, and its spin splittings have had only one test against measurement (Sakano et al., arXiv:1205.3005)."}, "notes": ["The bands, and so the gap, were made self-consistent with spin–orbit coupling, with no atom moved.", "The remaining notes are on the crystal's structure and ground state.", "r²SCAN+rVV10 puts Cu's and Ag's filled d levels too high, so such a compound's gap is typically 0.6 to 1.1 eV too narrow, and can close."], "structure": {"cell": {"a": 7.34, "c": 4.893}, "sites": [["Ag", "2a", 0, 0, 0], ["La", "2c", 0, 0.5, 0.2195], ["Te", "4e", 0.2007, 0.7007, 0.7323]], "relaxed_in": "r²SCAN+rVV10", "starting_structure": "a calculated one from the Alexandria database"}, "values": {"r²SCAN_gap_without_the_coupling_eV": 1.3, "r²SCAN_gap_with_the_coupling_eV": 1.29, "valence_top_at": "Γ", "conduction_bottom_at": "Γ", "valence_spin_splitting_meV": 5, "valence_spin_splitting_coefficient_α_eV_Å": 0.14, "conduction_spin_splitting_meV": 0, "conduction_spin_splitting_coefficient_α_eV_Å": 0.08}, "ground_state": {"method": "r²SCAN+rVV10", "program": "dft", "energy_above_hull_meV_per_atom": 85, "magnetic_order": "none"}, "notes_on_the_results": {"notes": ["Without the coupling, neither edge is a threefold level that lies clear of the other bands, so no split-off energy is given.", "Spins at the valence edge: the band's two branches lie 4.9 meV apart. The edge lies 0.018 Å⁻¹ from Γ, where time reversal makes them meet, and under 1 meV higher than the band there. Near Γ they part by 2αk, with a linear coefficient α of 0.14 eV Å across [0 0 1] and next to nothing along it. The spins turn the opposite way to k as k goes round the point, in Dresselhaus's pattern. Their component along any one axis makes up at most 50% of their squared length, with each direction of k weighted by its splitting squared. Rashba's pattern makes up 0% of the spins' squared length, with the same weights.", "Spins at the conduction edge: the band's two branches lie within 1 meV of each other. Near Γ they part by 2αk, with a linear coefficient α of 0.08 eV Å across [0 0 1] and next to nothing along it. The spins turn the opposite way to k as k goes round the point, in Dresselhaus's pattern. Their component along any one axis makes up at most 50% of their squared length, with each direction of k weighted by its splitting squared. Rashba's pattern makes up 0% of the spins' squared length, with the same weights.", "The remaining notes are on the crystal's structure and ground state.", "Another structure of this formula, one from Alexandria in space group P2_1/c, lies 79 meV per atom below the crystal."]}, "run_times": {"this_property": ["r²SCAN single point, 2 runs (8 atoms): 16 s (45 k-points) and 24 s (144 k-points) on 4 vCPUs (AMD EPYC).", "r²SCAN single point with band energies, 2 runs (8 atoms, 45 k-points): 15 s (bands at 3 k-points) and 19 s (bands at 33 k-points) on 4 vCPUs.", "r²SCAN+SOC single point with band energies (8 atoms, 45 k-points, with a search for the band edges over many further k-points): 61 s on 16 vCPUs (Intel Xeon).", "Together these used 21 vCPU-minutes."]}}